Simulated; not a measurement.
{"formula": "FeRh3Pt12", "space_group": "P4/mmm", "property": "magnetocrystalline anisotropy and orbital moments", "method": {"name": "r²SCAN with spin–orbit coupling, in the projected form, by second variation, summed by tetrahedra", "program": "dft", "known_error": "On 20 ferromagnetic metals in our tests, given their measured structures and orders, it had the measured easy direction for 16 and the anisotropy constant within a factor of two for 10, but another order can reverse its sign. r²SCAN has no unique form for spins that can tilt. On 60 random magnets with small cells, in the DFT code but with smearing, older PAW data and coarser k-meshes, the spin–orbit part in its multicollinear form, which we trust less, differed from the projected form's by a median of 21%, and had the other sign for 6. In the projected form, second variation came within 10% of self-consistent runs for 56 of the 58 of those that had both."}, "notes": ["The anisotropy is for 0 K, and includes the dipolar energy. We haven't tested the orbital moments against measurements.", "An element's sites are numbered as they come in the structure.", "The remaining notes are on the crystal's structure and ground state.", "r²SCAN puts the magnetic metals Cr, Fe and Co too low in energy beside many of their compounds, so one that has been made can seem unstable, most of all where that element is among its competing phases.", "r²SCAN can give a metal moments that are too large, or that the real one lacks, and can choose the wrong order."], "caution": "Some of these results are doubtful; see the notes after them.", "structure": {"cell": {"a": 3.905, "c": 15.616}, "sites": [["Fe", "1a", 0, 0, 0], ["Rh", "1b", 0, 0, 0.5], ["Rh", "2g", 0, 0, 0.2514], ["Pt", "1c", 0.5, 0.5, 0], ["Pt", "1d", 0.5, 0.5, 0.5], ["Pt", "2h", 0.5, 0.5, 0.248], ["Pt", "4i", 0, 0.5, 0.122], ["Pt", "4i", 0, 0.5, 0.3747]], "relaxed_in": "r²SCAN", "starting_structure": "a calculated one from the Alexandria database"}, "values": {"anisotropy_constant_MJ_per_m3": 0.07, "anisotropy_energy_meV_per_magnetic_atom": 0.1, "easy_axis": "c", "direction_is_clear_of_the_k_point_error": false, "spin_magnetisation_T": 0.48, "orbital_moments_μB": {"spins along c": {"Fe": 0.088, "Rh1": 0.048, "Rh2": 0.039, "Pt1": 0.076, "Pt2": 0.063, "Pt3": 0.059, "Pt4": 0.074, "Pt5": 0.069}, "spins along [110]": {"Fe": 0.088, "Rh1": 0.044, "Rh2": 0.044, "Pt1": 0.071, "Pt2": 0.078, "Pt3": 0.069, "Pt4": 0.078, "Pt5": 0.064}}}, "ground_state": {"method": "r²SCAN", "program": "dft", "energy_above_hull_meV_per_atom": 21, "magnetic_order": "ferromagnetic"}, "notes_on_the_results": {"notes": ["Spin–orbit coupling is added to the collinear state by second variation. In r²SCAN the spin moments within atomic spheres are Fe 3.55, Rh1 0.63, Rh2 0.74, Pt1 0.40, Pt2 0.40, Pt3 0.33, Pt4 0.40, Pt5 0.37 μB. The magnetic atoms are taken to be those of Fe.", "The easy axis comes out as c. Spins at right angles to it, along [110], cost 0.104 meV per magnetic atom more, so K = 0.070 MJ/m³, to within about 0.174 from the k-points and how they are summed. K is too near its error, so which direction is easier isn't settled.", "In meV per magnetic atom, the energy along [110] less that along c is made of +0.66 from spin–orbit coupling in second variation with smearing, −0.52 from removing the smearing and −0.04 from the dipolar fields between the atoms (without a sample's shape). Half the change in each element's spin–orbit energy is Fe −0.10, Rh −0.94, Pt +1.23. That splits what two elements cause together equally between them, and would add up to the first part if second order were exact. Here the shares add up to +0.20, which is far from it, so they are at best a rough guide to which element causes the anisotropy.", "Orbital moments are means over a site's atoms, projected on orthogonalised (Löwdin) atomic orbitals, in second variation, and positive where parallel to the atom's spin.", "The anisotropy field 2|K|/M would be 0.365 T and the hardness 0.61, but no field, magnetic hardness or energy product is given as a value, since K's sign isn't settled.", "The elements' parts nearly cancel, so second variation may be far off a self-consistent result.", "The dipolar part is summed over the spin density of the run without spin–orbit coupling. It leaves out each atom's field on itself, taking an atom to be all the points that lie nearest to it.", "In its projected form, r²SCAN sees the spin density only along the direction that is being tested, so a tilt of the spins away from that direction has no exchange field.", "By the DFT code's own check, second variation's spin–orbit part may be off even in sign, through terms of higher order in the coupling or too coarse a k-mesh.", "The finest k-mesh has 5,400 points. The directions' energies are summed on it by tetrahedra, which have no smearing but converge more slowly with the k-mesh. The density, the spin and orbital moments and the elements' shares have a Gaussian smearing of 0.1 eV. The PAW data and the cutoff, of 627 eV, are the defaults of the DFT code.", "The remaining notes are on the crystal's structure and ground state.", "The ground state leaves out spin–orbit coupling, which is strong on Rh, and can change or remove the moments, and with them the order and any gap.", "A further run with spin–orbit coupling ended with markedly other moments than the ground state's, which may or may not be the coupling's doing."]}, "run_times": {"this_property": ["r²SCAN single point (16 atoms, 200 k-points, spin-polarised): 62 s on 8 vCPUs (Intel Xeon).", "NumPy and SciPy, dipolar sum over the spin density: 9 s on 8 vCPUs (Intel Xeon).", "r²SCAN single point with force-theorem magnetic anisotropy, continued from the converged state, 2 runs (16 atoms, 200 k-points, spin-polarised): 7.1 min (1,600-point k-mesh for the non-self-consistent bands) and 14 min (5,400-point k-mesh for the non-self-consistent bands) on 8 vCPUs (Intel Xeon).", "Together these used 2.9 vCPU-hours."]}}